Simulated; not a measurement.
{"formula": "Mg6NiFeO8", "space_group": "Pmmm", "property": "phonon spectrum", "method": {"name": "harmonic phonons by finite displacements in r²SCAN+U", "program": "Our DFT code for the forces and phonopy 4.13 for the interpolation, with our own scripts for the force constants and sums", "known_error": "In our tests of r²SCAN, 11 of 136 crystals with a measured structure had an imaginary mode, and in 7 crystals whose lowest mode was at 20i to 73i cm⁻¹, VASP's lay within 9 cm⁻¹ of it."}, "notes": ["The force constants are from frozen waves at 8 distinct wavevectors, on a superlattice that is at least 8 Å across.", "Its magnetic state has less symmetry than its space group, as has any distortion that comes with it, which can split modes, and where it makes two kinds of one named point, the softer is listed.", "The zone's boundary is listed only where a wave doubles the cell.", "The dispersion's lines are in the reciprocal axes of the conventional cell, and run from Γ up to the wave that doubles the primitive cell. A point with * is interpolated, which is least sure for the lowest branches, and can make a real mode imaginary. On a superlattice under 10 Å across, a low mode with * can be off by half or more, as one was in our test of HfVGe. The moments make some equivalent directions unlike. Each line is only one of those, and its indices don't say which. Without the LO–TO splitting, its longitudinal modes may be too low at ζ = 0, and any interpolated point is less sure.", "A negative frequency is an imaginary one.", "Wavevectors q are in the reciprocal axes of the conventional cell.", "The remaining notes are on the crystal's structure and ground state.", "In our tests on oxides, the gap in r²SCAN with a U missed measured ones by 0.5 eV on average, and was about as often too wide as too narrow.", "r²SCAN+U can choose the wrong magnetic order, or give one to a crystal that really has none.", "With a U, an order of the d orbitals can distort a crystal far more than it really does."], "caution": "Some of these results are doubtful; see the notes after them.", "values": {"has_imaginary_modes": null, "most_imaginary_frequency_cm-1": null, "most_imaginary_at": null, "highest_frequency_cm-1": null, "optical_frequencies_at_gamma_cm-1": null, "frequencies_at_zone_boundary_cm-1": null, "dispersion_cm-1": null, "density_of_states": null, "mean_frequency_cm-1": null, "zero_point_energy_meV_per_atom": null, "vibrational_entropy_J_per_K_mol_atoms": null, "isochoric_heat_capacity_J_per_K_mol_atoms": null}, "structure": {"cell": {"a": 4.19, "b": 4.235, "c": 8.469}, "sites": [["Mg", "1a", 0, 0, 0], ["Mg", "1c", 0, 0, 0.5], ["Mg", "2r", 0, 0.5, 0.2456], ["Mg", "2s", 0.5, 0, 0.2488], ["Ni", "1f", 0.5, 0.5, 0], ["Fe", "1h", 0.5, 0.5, 0.5], ["O", "1b", 0.5, 0, 0], ["O", "1d", 0.5, 0, 0.5], ["O", "1e", 0, 0.5, 0], ["O", "1g", 0, 0.5, 0.5], ["O", "2q", 0, 0, 0.2504], ["O", "2t", 0.5, 0.5, 0.2443]], "relaxed_in": "r²SCAN+U (U = 2.4 eV on Ni and 2.5 eV on Fe)", "starting_structure": "a calculated one from the Alexandria database"}, "ground_state": {"method": "r²SCAN+U", "program": "our DFT code", "energy_above_hull_meV_per_atom": 18, "magnetic_order": "antiferromagnetic"}, "notes_on_the_results": {"notes": ["Those differ slightly, which adds to the error of any difference between the runs, and can by itself fail a check.", "No Born charges could be had, so the LO–TO splitting is left out near Γ, and the top of each band of modes may be too low. So may the highest frequency, and any gap between the bands may be too wide or not be real.", "There are imaginary modes at 6 of the 8 wavevectors that were calculated. The lowest calculated mode is 1198i cm⁻¹ at q = (1/2, 1/2, 1/2). It has 98% of its kinetic energy on O. O moves furthest. So the crystal, as calculated, would distort at 0 K. But the noise in the force constants is put at 13.71 eV/Å², far above the usual. With a Hubbard U that can mean that the slightest shifts rearrange the electrons, so that the forces aren't proportional to them. The size of that frequency then means little.", "The sums over the modes don't count as values, since they need every mode to be real. With every imaginary mode, which is 3.7% of all, taken as a real one of the same size, the sums over the zone give a mean frequency of 379 cm⁻¹, a zero-point energy of 70.5 meV per atom, and at 298 K an entropy of 15.1 and a heat capacity of 18.8 J/(K·mol of atoms).", "With a Hubbard U, so large an imaginary mode, beside unusually noisy force constants, probably means that the electrons' calculated state is itself unstable, or nearly so, to an order of charges or orbitals that its cell or symmetry leaves out. It then doesn't show that the real crystal distorts. So none of its frequencies counts as a value.", "The forces are those of its calculated antiferromagnetic order at 0 K.", "Its d or f orbitals are ordered, and how its modes split depends on which of their states the search found.", "The remaining notes are on the crystal's structure and ground state.", "The crystal's structure is within 0.1 Å of space group P4/mmm.", "The crystal's relaxation began in space group P4/mmm with 16 atoms in the primitive cell, and didn't keep that symmetry.", "The lowest calculated mixture of competing phases rests on the fitted energy of Ni, with which that metal's compounds are usually off by 0.1 eV for each of its atoms, and seldom by over 0.3. Alloys and other metal-rich compounds of Ni are left out in r²SCAN+U, and one of them might lower the mixture."]}, "run_times": {"this_property": ["Our DFT code, r²SCAN+U single point, 129 runs (spin-polarised): from 29 s (32 atoms, 64 k-points) to 13 min (64 atoms, 32 k-points) on 16 vCPUs, summing to 11 h.", "Our DFT code, r²SCAN+U single point, with its SCF unconverged, 18 runs (64 atoms, 32 k-points, spin-polarised): 11 to 63 min each on 16 vCPUs (Intel Xeon), summing to 9.6 h.", "Our DFT code, r²SCAN+U single point, 15 runs (spin-polarised): from 2.0 min (32 atoms, 64 k-points) to 98 min (64 atoms, 32 k-points) on 16 vCPUs, summing to 10 h.", "Our DFT code, r²SCAN+U single point, 4 runs (64 atoms, 32 k-points, spin-polarised): 27 to 41 min each on 32 vCPUs (Intel Xeon), summing to 2.2 h.", "Our DFT code, PBEsol+U single point, 4 runs (32 atoms, spin-polarised): from 28 s to 91 s (both of those: 32 k-points) on 4 vCPUs (Intel Xeon), summing to 3.2 min.", "Our DFT code, PBEsol+U search for the lowest filling of the orbitals, 2 runs (32 atoms, 8 k-points, spin-polarised, light settings): 2.7 to 20 min each on 4 vCPUs (Intel Xeon).", "Our DFT code, PBEsol+U relaxation, 3 runs (32 atoms, spin-polarised): from 18 s (36 k-points, 2 steps) to 69 s (150 k-points, 2 steps) on 16 vCPUs (Intel Xeon), summing to 2.5 min.", "Our DFT code, PBEsol+U single point with band energies, 3 runs (32 atoms, 150 k-points, spin-polarised): from 18 s (bands at 58 k-points) to 24 s (bands at 93 k-points) on 16 vCPUs (AMD EPYC), summing to 62 s.", "Our DFT code, PBEsol+U DFPT permittivity and Born charges with their ground state (32 atoms, 64 k-points, further k-points of its own for the field's response, spin-polarised): 7.6 min on 16 vCPUs (Intel Xeon).", "phonopy, phonon spectrum and thermal properties from given force constants (16 atoms): 1 s on 4 vCPUs (AMD EPYC).", "phonopy, phonon density of states from given force constants (16 atoms): 1 s on 4 vCPUs (AMD EPYC).", "phonopy, phonon dispersion from given force constants (16 atoms): 1 s on 4 vCPUs (AMD EPYC).", "Together these used 561 vCPU-hours."]}}